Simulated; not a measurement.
{"formula": "LaV2Ir2", "space_group": "I4/mmm", "property": "magnetic ground state among collinear orders", "method": {"name": "r²SCAN", "program": "dft", "known_error": "On metals of V to Ni other than oxides and halides in our tests, it told rightly whether a magnet has a net moment or is an antiferromagnet in 82 of 96, made strong magnets' net moments 14% too large on average, and gave moments to 13 of 22 that have no magnetic order. Its competing phases and elements may have used any of our builds. Put on one zero, their energies agreed within 0.13 meV per atom in nine of ten, but about one magnetic run in fifty ended in another state."}, "notes": ["The moments are spins alone, and a site's is that within a sphere whose radius is about 0.4 of its atom's shortest bond.", "The values with spin–orbit coupling rest on a further run, with no atom moved and the spins started along c. All the others leave it out.", "Plain r²SCAN's moments in the antiferromagnetic metals that we tested were about right where the measured ones are large, but 1 to 2 μB too high where those are about 2 μB or less. Plain r²SCAN also gives moments, small or large, to many metals that have no magnetic order."], "caution": "Some of these results are doubtful; see the notes after them.", "structure": {"cell": {"a": 4.262, "c": 10.434}, "sites": [["La", "2a", 0, 0, 0], ["V", "4d", 0, 0.5, 0.25], ["Ir", "4e", 0, 0, 0.3688]], "relaxed_in": "r²SCAN", "starting_structure": "a calculated one from the Alexandria database"}, "values": {"magnetic_order": "antiferromagnetic", "kind_of_order_is_decided_in_this_method": true, "net_moment_μB_per_formula_unit": 0.0, "site_moments_μB": {"V": [0.85, -0.85]}, "with_spin_orbit": {"sizes_of_spin_moments_μB": {"V": 0.81}}, "without_it_on_the_same_k_points": {"sizes_of_spin_moments_μB": {"V": 0.89}}, "list_of_orders": [{"order": "the ground state's order (spins opposed in all of the V–V pairs at 3.01 Å and none at 5.20 Å)", "energy_meV_per_magnetic_atom": -9.6}, {"order": "spins opposed in all of the V–V pairs at 3.01 Å and all at 5.20 Å (0.5 μB on V)", "energy_meV_per_magnetic_atom": -1.2}, {"order": "no moments", "energy_meV_per_magnetic_atom": 0}]}, "ground_state": {"method": "r²SCAN", "program": "dft", "energy_above_hull_meV_per_atom": 67}, "notes_on_the_results": {"notes": ["By their coarse meshes of k-points, the list's energies can be several meV off.", "Spins are opposed in all of the V–V pairs at 3.01 Å and in none at 4.26 Å. The spins form alternating (100) layers, 2.1 Å apart. Only some starts reach its moments, and DFT often gives such a metal moments that the real one lacks, so this one's may not be real.", "This is the lowest state found from 11 collinear starts. The list's distances and energies, per V, are from rougher runs with fewer k-points, on the structure relaxed from parallel spins. With the two compared states relaxed and with the full k-points, this state lies 11.8 meV per V below the state without moments."]}}